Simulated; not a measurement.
{"material": "amorphous Mg₀.₇Sc₀.₃O₁.₁₅ on monolayer WSe₂", "family": "amorphous insulators on monolayer channels", "design": {"channel": "WSe2", "host": "Mg", "guest": "Sc", "share": 0.3, "nitrogen": 0}, "what": "one periodic stack of amorphous Mg₀.₇Sc₀.₃O₁.₁₅ and monolayer WSe₂, with two interfaces", "formula": "Mg47Sc20W12H8O81Se24", "method": "A stack is periodic, with one perfect trigonal prismatic sheet of 12 formula units between the two faces of a film of the insulator. The film was melted and quenched alone by the learned potential PET-MAD, with every mass set to 25 u, and four hydrogens on each face, which extra anions balance (two H₂O in an oxide). Restraints kept it within 21 Å, the anions apart, and each hydrogen on an anion near its face. That potential, with D3's dispersion, laid the sheet on the film and set the stack's height. Then r²SCAN+rVV10 relaxed its atoms for up to about eight steps at Γ, and r²SCAN at one other k-point lined up the sheet and the film's middle by the potentials at their atoms. The insulator's edges are medians over 6 cells of the glass alone, which PET-MAD quenched and r²SCAN relaxed. They are from PBE0 with 1/ε∞ of exact exchange, in one snapshot of PET-MAD's zero-point and 300 K vibrations. The sheet is cut from the 2H crystal, as r²SCAN+rVV10 relaxes that. Its edges are the free sheet's in HSE06, each moved as spin–orbit coupling moves r²SCAN's. The code is our DFT code, but for the crystal, the spin–orbit shifts and the glass's ε∞, which are VASP's.", "check_against_measurements": {"summary": "This method failed its check, against 20 barriers for holes by photoemission on MoS₂ and WS₂ of one or more layers. A change of insulator was 1.31 eV off (root mean square), where 0.5 was allowed and predicting no change gives 1.28. The values were 1.0 eV off, and the worst, one each of TiO₂ and ZnO, 2.5 eV. Three changes of channel on silica were 0.95 eV off, against 0.57. Six conduction edges by internal photoemission were from 0.4 eV too low to 1.4 eV too high. These figures are from before hydrogen was tethered to the anions in the melt. The channel's gap, which the barrier for electrons subtracts, is unchecked, as are the density, the permittivity and the bonds.", "properties": {}}, "caveats": ["The barriers rest on the dipoles of the film's faces, which the potential and the assumed amount of hydrogen set, and the standard errors leave that out. The potential feels no long-range field, and nothing keeps a film unpolarised. So a stack's barriers are for the film's middle, between faces whose own can differ by 2 eV. An insulator that is grown on a sheet may meet it quite differently, and its screening of the sheet's gap isn't included.", "A stack has a gap if r²SCAN gives it over 0.3 eV at its one k-point. The others are averaged in, and the mean is unsound if they are the majority.", "By our own rule, a cell is partly crystallised if its cations' strongest Bragg peak is over half a perfect crystal's. Glassy ones have 0.15 to 0.4 of it, and some lie between.", "The hybrid's gaps of these glasses can miss those of real films by about 2 eV either way. Silica's is 9.9 eV against a measured 8.9 (Afanas'ev and Stesmans, 2000).", "The quick quench leaves defects in some films, such as molecules of water, or silicon with under four anions."], "this_stack": {"electron_barrier_ev": 2.386, "hole_barrier_ev": 1.661, "r2scan_gap_at_one_k_point_ev": 2.03}, "mean_of_all_stacks": {"electron_barrier_ev": 2.326, "hole_barrier_ev": 1.719, "percent_with_a_gap": 100.0}, "partly_crystallised": false, "strongest_bragg_peak_of_the_cations": 0.251, "closest_pair_across_without_hydrogen": {"atoms": "Se–Mg", "angstrom": 2.95}, "hydrogens_on_no_anion": 0, "oxygens_with_two_or_more_hydrogens": 1, "quench_ps": 15.3, "structure_from_learned_potential": {"lattice_angstrom": [[11.424, 0.0, 0.0], [-5.712, 9.894, 0.0], [0.0, 0.0, 25.6]], "sites_fractional": [["W", 0.1506, 0.6384, 0.0673], ["Se", 0.8178, 0.3056, 0.0009], ["Se", 0.8158, 0.3038, 0.1312], ["W", 0.3156, 0.9699, 0.0658], ["Se", 0.9849, 0.6389, 0.0024], ["Se", 0.9819, 0.6374, 0.1318], ["W", 0.1498, 0.1379, 0.0663], ["Se", 0.8159, 0.8037, 0.0021], ["Se", 0.8159, 0.8045, 0.132], ["W", 0.316, 0.4704, 0.0669], ["Se", 0.983, 0.1377, 0.0017], ["Se", 0.9837, 0.1383, 0.1316], ["W", 0.4824, 0.8041, 0.067], ["Se", 0.1504, 0.472, 0.002], ["Se", 0.1491, 0.4704, 0.1316], ["W", 0.4802, 0.302, 0.0652], ["Se", 0.1488, 0.9705, 0.0013], ["Se", 0.1506, 0.972, 0.1313], ["W", 0.649, 0.6379, 0.0673], ["Se", 0.315, 0.3047, 0.0007], ["Se", 0.3163, 0.3032, 0.1313], ["W", 0.8168, 0.9713, 0.0669], ["Se", 0.4827, 0.6374, 0.0025], ["Se", 0.4823, 0.6374, 0.1322], ["W", 0.651, 0.138, 0.0655], ["Se", 0.3163, 0.803, 0.0014], ["Se", 0.3168, 0.8055, 0.132], ["W", 0.8169, 0.4705, 0.0664], ["Se", 0.4828, 0.1365, 0.0004], ["Se", 0.4834, 0.1369, 0.129], ["W", 0.9831, 0.8049, 0.067], ["Se", 0.6491, 0.4716, 0.0021], ["Se", 0.6465, 0.4666, 0.13], ["W", 0.983, 0.3044, 0.0665], ["Se", 0.65, 0.9696, 0.0016], ["Se", 0.6499, 0.972, 0.1315], ["O", 0.2916, 0.1386, 0.5213], ["O", 0.853, 0.3167, 0.4207], ["O", 0.5536, 0.8379, 0.4241], ["Mg", 0.0406, 0.6856, 0.5591], ["O", 0.4141, 0.6238, 0.7755], ["Mg", 0.1513, 0.1503, 0.3853], ["Sc", 0.9626, 0.5023, 0.4514], ["O", 0.1564, 0.2273, 0.6736], ["O", 0.1897, 0.3732, 0.7698], ["Mg", 0.3386, 0.3292, 0.4893], ["O", 0.8818, 0.7425, 0.3151], ["O", 0.0109, 0.4348, 0.7135], ["O", 0.9694, 0.4866, 0.3172], ["O", 0.6776, 0.0229, 0.5683], ["O", 0.7007, 0.5773, 0.2374], ["Mg", 0.2184, 0.6908, 0.3866], ["Mg", 0.2519, 0.9948, 0.5743], ["O", 0.0856, 0.2631, 0.2713], ["Mg", 0.7811, 0.9535, 0.7522], ["O", 0.1773, 0.7145, 0.6102], ["O", 0.5547, 0.7386, 0.2816], ["Sc", 0.8781, 0.7714, 0.7483], ["O", 0.5985, 0.3807, 0.628], ["O", 0.4699, 0.2979, 0.4497], ["O", 0.8307, 0.9551, 0.2811], ["O", 0.3862, 0.7083, 0.531], ["O", 0.8468, 0.6101, 0.7919], ["Mg", 0.9322, 0.5444, 0.7417], ["O", 0.8098, 0.112, 0.885], ["Sc", 0.5412, 0.9844, 0.7355], ["O", 0.6245, 0.8756, 0.6923], ["Mg", 0.8395, 0.9195, 0.4339], ["O", 0.1925, 0.0233, 0.4211], ["O", 0.1754, 0.8455, 0.5194], ["Mg", 0.2584, 0.2378, 0.2852], ["O", 0.6211, 0.9466, 0.797], ["O", 0.0321, 0.7315, 0.71], ["Mg", 0.2068, 0.828, 0.6706], ["O", 0.1667, 0.0548, 0.3153], ["O", 0.5906, 0.677, 0.878], ["O", 0.3811, 0.515, 0.4647], ["O", 0.2964, 0.8721, 0.419], ["O", 0.9042, 0.1983, 0.6492], ["Mg", 0.6571, 0.9422, 0.2954], ["Mg", 0.5096, 0.2024, 0.6676], ["Mg", 0.0916, 0.5381, 0.6481], ["Mg", 0.633, 0.4979, 0.6877], ["Mg", 0.2244, 0.5208, 0.5057], ["O", 0.4103, 0.403, 0.2572], ["Mg", 0.2493, 0.4178, 0.4015], ["O", 0.8877, 0.5681, 0.5053], ["Sc", 0.3792, 0.0912, 0.4545], ["O", 0.6439, 0.2974, 0.5357], ["Sc", 0.7749, 0.6285, 0.3786], ["Mg", 0.4621, 0.6675, 0.6986], ["O", 0.7407, 0.4099, 0.7159], ["O", 0.9644, 0.9018, 0.4887], ["Mg", 0.4886, 0.9512, 0.3917], ["O", 0.4922, 0.6581, 0.6188], ["O", 0.6352, 0.1314, 0.6789], ["Mg", 0.3103, 0.802, 0.4896], ["O", 0.675, 0.7881, 0.5293], ["Mg", 0.6811, 0.7768, 0.6395], ["Mg", 0.3677, 0.0759, 0.7747], ["Mg", 0.9222, 0.1484, 0.3207], ["Mg", 0.7162, 0.0373, 0.6426], ["O", 0.3203, 0.3198, 0.3579], ["Mg", 0.1048, 0.0956, 0.5045], ["O", 0.4575, 0.1179, 0.376], ["O", 0.7208, 0.4453, 0.4041], ["Sc", 0.7593, 0.4657, 0.5798], ["O", 0.4311, 0.1034, 0.6024], ["Sc", 0.4322, 0.5478, 0.3037], ["Mg", 0.3033, 0.3964, 0.6346], ["O", 0.4559, 0.1718, 0.2484], ["Mg", 0.9386, 0.8157, 0.6438], ["Mg", 0.2645, 0.9687, 0.3495], ["Mg", 0.5724, 0.1108, 0.5565], ["O", 0.5549, 0.446, 0.8023], ["Mg", 0.6566, 0.406, 0.476], ["O", 0.5595, 0.1454, 0.7869], ["O", 0.6366, 0.5313, 0.5267], ["O", 0.8805, 0.6865, 0.5863], ["O", 0.1793, 0.4645, 0.5962], ["Mg", 0.4668, 0.2821, 0.5696], ["O", 0.2665, 0.5703, 0.2577], ["O", 0.5694, 0.555, 0.3602], ["O", 0.8222, 0.5947, 0.8918], ["O", 0.2065, 0.7793, 0.3199], ["Sc", 0.7997, 0.3424, 0.3482], ["Mg", 0.5649, 0.3801, 0.2487], ["Sc", 0.8018, 0.7126, 0.5162], ["O", 0.8067, 0.0436, 0.4746], ["O", 0.7467, 0.7885, 0.7923], ["Sc", 0.4987, 0.5968, 0.5443], ["O", 0.0605, 0.3118, 0.3702], ["Mg", 0.7067, 0.621, 0.8392], ["O", 0.0994, 0.6228, 0.8015], ["O", 0.1671, 0.6166, 0.4572], ["Mg", 0.569, 0.7632, 0.817], ["Sc", 0.1694, 0.0691, 0.7092], ["O", 0.2756, 0.6332, 0.6872], ["Sc", 0.0893, 0.8406, 0.4505], ["Mg", 0.8147, 0.3084, 0.676], ["O", 0.7491, 0.1556, 0.3171], ["Sc", 0.9938, 0.3133, 0.5755], ["Sc", 0.9584, 0.2276, 0.441], ["O", 0.6338, 0.336, 0.3126], ["O", 0.1432, 0.9562, 0.6407], ["O", 0.3001, 0.5831, 0.3552], ["Mg", 0.1169, 0.4438, 0.309], ["O", 0.848, 0.919, 0.6142], ["O", 0.1559, 0.2469, 0.4545], ["Sc", 0.6005, 0.9084, 0.4978], ["Mg", 0.5361, 0.6576, 0.4191], ["O", 0.0182, 0.15, 0.5596], ["Mg", 0.7346, 0.7518, 0.2686], ["Mg", 0.5538, 0.1324, 0.3041], ["Sc", 0.5117, 0.341, 0.3722], ["Sc", 0.2094, 0.5567, 0.7604], ["Mg", 0.9723, 0.9407, 0.3178], ["Mg", 0.3277, 0.6746, 0.6057], ["O", 0.7404, 0.7221, 0.4347], ["O", 0.3375, 0.9036, 0.733], ["Mg", 0.1571, 0.8041, 0.7736], ["O", 0.9061, 0.4291, 0.6098], ["Sc", 0.662, 0.3521, 0.7872], ["Mg", 0.0129, 0.6744, 0.3205], ["Mg", 0.9246, 0.542, 0.8463], ["Mg", 0.3566, 0.7542, 0.2916], ["O", 0.4477, 0.481, 0.6943], ["Mg", 0.7414, 0.1544, 0.8158], ["O", 0.9482, 0.0399, 0.3791], ["O", 0.8102, 0.3538, 0.8258], ["O", 0.0208, 0.3771, 0.5005], ["Sc", 0.3913, 0.426, 0.7657], ["O", 0.1712, 0.9794, 0.7796], ["O", 0.9891, 0.6771, 0.4015], ["O", 0.4806, 1.0, 0.4921], ["O", 0.8651, 0.1485, 0.7635], ["Mg", 0.9987, 0.0906, 0.6342], ["O", 0.3767, 0.3946, 0.5641], ["O", 0.9556, 0.9672, 0.7137], ["Mg", 0.8333, 0.9912, 0.5476], ["Sc", 0.0242, 0.2618, 0.7233], ["O", 0.3767, 0.199, 0.7206], ["O", 0.4895, 0.9367, 0.3139], ["O", 0.7599, 0.6923, 0.6846], ["H", 0.4083, 0.1129, 0.2198], ["H", 0.789, 0.5881, 0.2324], ["H", 0.262, 0.5511, 0.2209], ["H", 0.0636, 0.2504, 0.2345], ["H", 0.5277, 0.6254, 0.9049], ["H", 0.8679, 0.0757, 0.877], ["H", 0.752, 0.0568, 0.9132], ["H", 0.793, 0.5685, 0.927]]}, "structure_after_r2scan": {"lattice_angstrom": [[11.424, 0.0, 0.0], [-5.712, 9.894, 0.0], [0.0, 0.0, 25.6]], "sites_fractional": [["W", 0.1381, 0.5768, 0.0731], ["Se", 0.8052, 0.2441, 0.0072], ["Se", 0.8043, 0.2424, 0.1382], ["W", 0.3043, 0.9092, 0.0721], ["Se", 0.9717, 0.5763, 0.0079], ["Se", 0.9709, 0.5768, 0.1384], ["W", 0.1378, 0.0764, 0.072], ["Se", 0.8041, 0.7435, 0.0075], ["Se", 0.8048, 0.7447, 0.1378], ["W", 0.3054, 0.41, 0.0728], ["Se", 0.9708, 0.077, 0.0071], ["Se", 0.9716, 0.0763, 0.1376], ["W", 0.4716, 0.743, 0.0727], ["Se", 0.1384, 0.4105, 0.0078], ["Se", 0.1384, 0.4097, 0.138], ["W", 0.4696, 0.2413, 0.072], ["Se", 0.1371, 0.9089, 0.007], ["Se", 0.1384, 0.9104, 0.1377], ["W", 0.6377, 0.5772, 0.0731], ["Se", 0.3042, 0.2435, 0.0068], ["Se", 0.3035, 0.2421, 0.1376], ["W", 0.8045, 0.9103, 0.0724], ["Se", 0.4715, 0.5763, 0.0076], ["Se", 0.4714, 0.5768, 0.1386], ["W", 0.6387, 0.0766, 0.0721], ["Se", 0.3044, 0.7421, 0.0074], ["Se", 0.3054, 0.7441, 0.1381], ["W", 0.805, 0.4092, 0.073], ["Se", 0.4712, 0.0757, 0.0067], ["Se", 0.4715, 0.0754, 0.1369], ["W", 0.9709, 0.7433, 0.0727], ["Se", 0.6381, 0.4101, 0.0077], ["Se", 0.6358, 0.4074, 0.1371], ["W", 0.971, 0.2433, 0.0727], ["Se", 0.6377, 0.9094, 0.0069], ["Se", 0.6381, 0.9102, 0.1379], ["O", 0.2921, 0.1537, 0.519], ["O", 0.85, 0.3286, 0.4194], ["O", 0.5837, 0.8673, 0.4215], ["Mg", 0.0457, 0.7027, 0.5594], ["O", 0.4219, 0.6385, 0.7742], ["Mg", 0.1463, 0.1519, 0.3826], ["Sc", 0.9631, 0.5151, 0.4502], ["O", 0.172, 0.2527, 0.671], ["O", 0.1984, 0.3831, 0.7666], ["Mg", 0.3342, 0.3401, 0.4895], ["O", 0.8732, 0.7434, 0.3126], ["O", 0.0222, 0.4546, 0.7107], ["O", 0.9507, 0.487, 0.3122], ["O", 0.6814, 0.0363, 0.5681], ["O", 0.6842, 0.5785, 0.2372], ["Mg", 0.2322, 0.7059, 0.3891], ["Mg", 0.2552, 0.0175, 0.5733], ["O", 0.0673, 0.254, 0.2695], ["Mg", 0.7898, 0.9719, 0.7512], ["O", 0.1901, 0.7399, 0.6096], ["O", 0.5381, 0.7418, 0.2795], ["Sc", 0.8895, 0.7923, 0.7475], ["O", 0.6111, 0.4024, 0.6267], ["O", 0.4654, 0.3105, 0.4479], ["O", 0.8164, 0.9536, 0.2809], ["O", 0.4018, 0.7378, 0.5278], ["O", 0.8556, 0.6263, 0.7905], ["Mg", 0.9493, 0.5692, 0.7393], ["O", 0.792, 0.1034, 0.8811], ["Sc", 0.5592, 0.0088, 0.7314], ["O", 0.6332, 0.8937, 0.6897], ["Mg", 0.7991, 0.9252, 0.4264], ["O", 0.1895, 0.0276, 0.4205], ["O", 0.1766, 0.866, 0.519], ["Mg", 0.2558, 0.2334, 0.2818], ["O", 0.6286, 0.9629, 0.7956], ["O", 0.0461, 0.7587, 0.7097], ["Mg", 0.2162, 0.8586, 0.6677], ["O", 0.1589, 0.0525, 0.3148], ["O", 0.6054, 0.705, 0.8789], ["O", 0.3788, 0.5275, 0.4655], ["O", 0.311, 0.8889, 0.4177], ["O", 0.9242, 0.2275, 0.6439], ["Mg", 0.6459, 0.9472, 0.2939], ["Mg", 0.5215, 0.2272, 0.6678], ["Mg", 0.1057, 0.5586, 0.6456], ["Mg", 0.652, 0.5251, 0.6849], ["Mg", 0.2291, 0.5435, 0.5053], ["O", 0.393, 0.4057, 0.2508], ["Mg", 0.2451, 0.4228, 0.3999], ["O", 0.8946, 0.5896, 0.5032], ["Sc", 0.3778, 0.1023, 0.4545], ["O", 0.6492, 0.313, 0.5343], ["Sc", 0.7707, 0.6367, 0.3785], ["Mg", 0.476, 0.6844, 0.6982], ["O", 0.7561, 0.4343, 0.7141], ["O", 0.9615, 0.9118, 0.4877], ["Mg", 0.502, 0.9725, 0.3914], ["O", 0.4959, 0.668, 0.6161], ["O", 0.6485, 0.1538, 0.673], ["Mg", 0.3121, 0.8245, 0.4907], ["O", 0.6819, 0.8044, 0.5326], ["Mg", 0.6871, 0.7965, 0.6326], ["Mg", 0.3851, 0.1014, 0.773], ["Mg", 0.9094, 0.1474, 0.3207], ["Mg", 0.7402, 0.0597, 0.6411], ["O", 0.3169, 0.3288, 0.3528], ["Mg", 0.1041, 0.1038, 0.4984], ["O", 0.4592, 0.1335, 0.3753], ["O", 0.713, 0.4501, 0.4011], ["Sc", 0.7674, 0.485, 0.5767], ["O", 0.433, 0.1246, 0.6035], ["Sc", 0.4223, 0.5446, 0.3029], ["Mg", 0.3216, 0.4302, 0.6339], ["O", 0.4206, 0.1712, 0.2521], ["Mg", 0.9441, 0.8402, 0.6413], ["Mg", 0.263, 0.9701, 0.35], ["Mg", 0.5778, 0.1285, 0.5592], ["O", 0.5647, 0.4645, 0.8029], ["Mg", 0.652, 0.4152, 0.4739], ["O", 0.5775, 0.172, 0.7817], ["O", 0.64, 0.544, 0.5246], ["O", 0.8844, 0.7066, 0.585], ["O", 0.1904, 0.4919, 0.5884], ["Mg", 0.4753, 0.3027, 0.5694], ["O", 0.2516, 0.5629, 0.2645], ["O", 0.5687, 0.5633, 0.3552], ["O", 0.8377, 0.6164, 0.8914], ["O", 0.2023, 0.776, 0.3217], ["Sc", 0.7875, 0.3466, 0.3476], ["Mg", 0.5489, 0.3828, 0.2469], ["Sc", 0.8033, 0.7281, 0.5132], ["O", 0.8099, 0.0616, 0.4744], ["O", 0.7565, 0.8069, 0.7919], ["Sc", 0.5027, 0.6078, 0.5407], ["O", 0.0571, 0.3259, 0.3675], ["Mg", 0.717, 0.6412, 0.8389], ["O", 0.114, 0.6437, 0.7985], ["O", 0.1671, 0.6406, 0.4595], ["Mg", 0.5748, 0.7767, 0.8141], ["Sc", 0.1757, 0.0923, 0.7106], ["O", 0.2865, 0.6387, 0.684], ["Sc", 0.0794, 0.8462, 0.4511], ["Mg", 0.8273, 0.3307, 0.6737], ["O", 0.7379, 0.1571, 0.3177], ["Sc", 0.0039, 0.336, 0.5716], ["Sc", 0.9566, 0.2394, 0.4403], ["O", 0.6242, 0.3399, 0.3081], ["O", 0.1462, 0.9834, 0.6396], ["O", 0.333, 0.6113, 0.3636], ["Mg", 0.0858, 0.4308, 0.3032], ["O", 0.8589, 0.9515, 0.6158], ["O", 0.156, 0.2559, 0.4494], ["Sc", 0.598, 0.9207, 0.5017], ["Mg", 0.5163, 0.6675, 0.4114], ["O", 0.0278, 0.1717, 0.5533], ["Mg", 0.7176, 0.7502, 0.271], ["Mg", 0.5404, 0.1385, 0.3025], ["Sc", 0.5072, 0.3479, 0.3708], ["Sc", 0.2228, 0.5696, 0.7585], ["Mg", 0.9633, 0.942, 0.3162], ["Mg", 0.3418, 0.6998, 0.6039], ["O", 0.7322, 0.7294, 0.4332], ["O", 0.3548, 0.9327, 0.7273], ["Mg", 0.1765, 0.8273, 0.7712], ["O", 0.9204, 0.4557, 0.6059], ["Sc", 0.6803, 0.3805, 0.7862], ["Mg", 0.0087, 0.6776, 0.3211], ["Mg", 0.9394, 0.5639, 0.8444], ["Mg", 0.3565, 0.7548, 0.2942], ["O", 0.4673, 0.5032, 0.6931], ["Mg", 0.7507, 0.1759, 0.8124], ["O", 0.9406, 0.0448, 0.3773], ["O", 0.8236, 0.3736, 0.8266], ["O", 0.0259, 0.3942, 0.4959], ["Sc", 0.399, 0.4232, 0.7605], ["O", 0.1901, 0.0023, 0.779], ["O", 0.9813, 0.6845, 0.4003], ["O", 0.4834, 0.0176, 0.4938], ["O", 0.8579, 0.1678, 0.7534], ["Mg", 0.0246, 0.1209, 0.6269], ["O", 0.3829, 0.4097, 0.5635], ["O", 0.9698, 0.9943, 0.7186], ["Mg", 0.8427, 0.0083, 0.5448], ["Sc", 0.0316, 0.279, 0.7192], ["O", 0.3888, 0.2342, 0.7244], ["O", 0.48, 0.9445, 0.3129], ["O", 0.7721, 0.7207, 0.683], ["H", 0.364, 0.1017, 0.2278], ["H", 0.7693, 0.5863, 0.2473], ["H", 0.2549, 0.5356, 0.2292], ["H", 0.04, 0.2292, 0.2337], ["H", 0.5346, 0.6452, 0.902], ["H", 0.8771, 0.1378, 0.8989], ["H", 0.7522, 0.0063, 0.8784], ["H", 0.8136, 0.5956, 0.9274]]}, "definitions": "The barrier for holes is the channel's valence edge less the insulator's, and that for electrons is the insulator's conduction edge less the channel's. By our own rule, the glass's valence edge passes over one filled level for every 20 anions, which in oxides usually puts it 0.2 to 0.7 eV under the highest, and with nitrogen can put it further. Its conduction edge passes over up to as many empty levels that are spread over fewer than ten atoms.", "run_times": ["r²SCAN and HSE06 on the channel in our DFT code, 2 runs (3 to 12 atoms): 24 to 45 s each on 16 vCPUs (AMD EPYC, Intel Xeon).", "melt, quench and vibrations of the glass with PET-MAD, 6 runs (129 atoms): 1,053 to 1,224 s each on 4 vCPUs (Intel Xeon).", "r²SCAN relaxation of the glass in our DFT code, 6 runs (129 atoms): 95 to 346 s each on 16 vCPUs (AMD EPYC, Intel Xeon).", "levels of the glass in our DFT code, once with HSE06 and twice with dielectric-dependent PBE0, 6 runs (129 atoms): 349 to 527 s each on 16 vCPUs (AMD EPYC).", "melt and quench of the film with PET-MAD, 16 runs (156 atoms): 1,357 to 3,594 s each on 4 vCPUs (AMD EPYC, Intel Xeon).", "relaxation of the sheet on the film with PET-MAD and D3, 16 runs (192 atoms): 542 to 952 s each on 4 vCPUs (AMD EPYC).", "r²SCAN+rVV10 relaxation of the stack in our DFT code, 16 runs (192 atoms): 79 to 324 s each on 16 vCPUs (AMD EPYC, Intel Xeon)."]}